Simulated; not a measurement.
{"formula": "FeRh2Pt", "space_group": "Pmm2", "property": "electric field gradients and quadrupole couplings", "method": {"name": "r²SCAN", "program": "dft", "known_error": "These runs use the DFT code's usual PAW data, as the ground state did."}, "notes": ["The gradients are for atoms at rest. Vzz is the tensor's principal value of largest size. A site's number counts its element's sites in the structure's order.", "Spin–orbit coupling is left out, which can move the gradients at and beside Pt. In our tests it moved some heavy elements' by next to nothing, and Bi's in Bi₂Se₃ by over half.", "We haven't compared a gradient at Pt with measurement, so the known error doesn't cover it.", "The gradients are those of the magnetic state, whose order, uneven filling of the orbitals or slight distortion can give a site a gradient or an asymmetry that the structure's symmetry forbids. Where it makes a site's atoms differ, the largest is given.", "The remaining notes are on the crystal's structure and ground state.", "r²SCAN puts the magnetic metals Cr, Fe and Co too low in energy beside many of their compounds, so one that has been made can seem unstable, most of all where that element is among its competing phases.", "r²SCAN can give a metal moments that are too large, or that the real one lacks, and can choose the wrong order."], "caution": "Some of these results are doubtful; see the notes after them.", "structure": {"cell": {"a": 2.722, "b": 3.769, "c": 5.422}, "sites": [["Fe", "1a", 0, 0, 0], ["Rh", "1a", 0, 0, 0.4857], ["Rh", "1d", 0.5, 0.5, 0.2495], ["Pt", "1d", 0.5, 0.5, 0.7522]], "relaxed_in": "r²SCAN", "starting_structure": "a calculated one from the Alexandria database"}, "values": {"sites": {"Fe": {"Vzz_1e21_V_per_m2": 0.63, "asymmetry": 0.66}, "Rh1": {"Vzz_1e21_V_per_m2": 3.31, "asymmetry": 0.37}, "Rh2": {"Vzz_1e21_V_per_m2": 1.83, "asymmetry": 0.72}, "Pt": {"Vzz_1e21_V_per_m2": 1.32, "asymmetry": 0.83, "Vzz_axis": "along b"}}}, "ground_state": {"method": "r²SCAN", "program": "dft", "energy_above_hull_meV_per_atom": 86, "magnetic_order": "ferromagnetic"}, "notes_on_the_results": {"notes": ["By Löwdin's projections in the DFT code, Pt's d orbitals hold 8.96 electrons, and dxy + dx²−y² − (dxz + dyz)/2 − dz² is −0.08, with z along the axis of Vzz. These counts move charge from anions to cations, so they compare only between sites with like neighbours, and to about 0.03 electron. A positive imbalance makes Vzz more positive, but uneven p orbitals, which aren't counted, often outweigh it.", "The gradient at Pt is what is left of large parts that cancel.", "At Fe, Rh1 and Rh2, a coarser mesh of k-points may change the gradient by up to a quarter, or by 0.04 × 10²¹ V/m² where it is small.", "Where the asymmetry is near 1, Vzz's sign and axis say little.", "The remaining notes are on the crystal's structure and ground state.", "The crystal lies 86 meV per atom above another structure of this formula, one from OQMD in space group P4/mmm."]}, "run_times": {"this_property": ["r²SCAN single point with electric field gradients (4 atoms, 18,000 k-points, spin-polarised): 4.9 min on 16 vCPUs (Intel Xeon).", "r²SCAN single point with electric field gradients on a coarser k-mesh as a check (4 atoms, 6,930 k-points, spin-polarised): 2.3 min on 16 vCPUs (Intel Xeon).", "r²SCAN single point (4 atoms, 3,744 k-points, spin-polarised): 1.8 min on 16 vCPUs (Intel Xeon).", "Together these used 2.4 vCPU-hours."]}}